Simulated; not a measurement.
{"property": "how strain changes a hop's barrier", "host": "polar orthorhombic HfO2", "formula": "HfO2", "defect": "an interstitial Ni", "symbol": "Ni_i", "method": "Plane-wave PAW DFT, in a supercell of 144 sites with one k-point away from Γ, Gaussian smearing of 0.01 eV and no symmetry, at 0 K and without vibrations, dispersion or spin–orbit coupling. The starts are the lowest form and the highest saddle of the lowest path for long-range travel that a search with elastic bands had found in r²SCAN, without strain and with an older build. r²SCAN relaxed the atoms to 0.005 eV/Å without strain, and to 0.01 at each strain of the series. The saddle, to twice those forces, came from a minimum-mode search that tested its curvature and order once but not its ends, and was mostly followed by relaxations across that mode and our own Newton steps along it. HSE06 and PBEsol each moved the atoms again, without strain. Each method has its own lattice and elastic constants, and its cutoff's middle is 570 eV in r²SCAN, 510 eV in HSE06 and 510 eV in PBEsol. Each relaxed cell was searched for lower electronic states. A strained one starts from the unstrained structure and magnetic order, so another form may come lower under strain. Dipoles come from the stress less the perfect supercell's, averaged over the defect's own symmetry.", "known_error": "This kind missed its check against measurements. The main methods missed five measured migration volumes, all small, by 93% of their mean size on average. Only one was in a host with a gap, germanium, where r²SCAN has the right sign but over twice the size. No saddle's anisotropy was checked. A migration volume can depend on the supercell's size, mostly in oxides and Ge. In r²SCAN a larger supercell changed 13 of 77 migration volumes by over 10% and 0.5 Å³, with a median of 19% among those. Ten of them were among the 32 in oxides, and two among the five in Ge.", "definitions": "Strain and stress are positive in tension. The conventional cell's a lies along x and its b in the plane of x and y, and tensors are listed as xx, yy, zz, yz, xz and xy. The elastic dipole is minus the formation energy's slope in the strain, with the atoms' chemical potentials fixed. The relaxation volume is that energy's slope in the pressure, where 1 Å³ is 6.24 meV/GPa. It's the crystal's change of volume at a fixed number of sites. An atom's listed neighbours are only its nearest, and may leave out bonds that are over about a tenth longer. The barrier is the saddle's energy over the lowest form's, which needn't lie beside it, and leaves out the defect's formation. The migration dipole is the saddle's less the mean over the lowest form's orientations, and a positive migration volume means that pressure raises the barrier. Under biaxial strain the crystal is a film on the named plane with a free face, and under uniaxial stress a bar along the named direction with free sides, both by linear elasticity.", "notes": ["This charge needn't be the stable one at a given Fermi level.", "Without strain, one such path runs only along one line, or any equivalent one, and the search found none as low that spreads further.", "At a biaxial strain of -2% in r²SCAN, the saddle may have changed its form, as an atom moved 0.47 Å.", "At a biaxial strain of -1% in r²SCAN, the saddle may have changed its form, as an atom moved 0.39 Å."], "host_crystal": {"space_group": "Pca2_1", "a_b_c_Å": {"r²SCAN": [5.246, 5.03, 5.059], "HSE06": [5.245, 5.034, 5.061], "PBEsol": [5.228, 5.018, 5.042]}, "volume_per_atom_Å3": {"r²SCAN": 11.12, "HSE06": 11.14, "PBEsol": 11.02}, "bulk_modulus_GPa": {"r²SCAN": 223, "HSE06": 222, "PBEsol": 222}, "elastic_constants_in_r²SCAN_GPa": {"C11": 391, "C12": 149, "C13": 112, "C22": 419, "C23": 134, "C33": 411, "C44": 98, "C55": 94, "C66": 138}, "band_gap_eV": {"r²SCAN": 4.94, "HSE06": 6.09, "PBEsol": 4.34}, "gap_under_pressure_meV_per_GPa": {"r²SCAN": 11.1, "HSE06": 8.8, "PBEsol": 11.4}}, "lowest_form": {"charge": 0, "net_spin_μB": 0, "structure_in_r²SCAN": {"point_group_within_0.1_Å": "1", "in_words": "One Ni lies between the sites, with 2 O at 1.82 to 1.90 Å, 1 O at 2.11 Å and 3 Hf at 2.52 to 2.56 Å.", "nearest_atoms_Å": ["Ni 0.00 0.00 0.00", "O 1.24 0.89 -1.00", "O -0.97 -1.21 1.10", "O -0.83 -1.27 -1.47", "Hf 0.66 -0.25 2.42", "Hf -2.51 -0.26 -0.14", "Hf 0.27 2.54 -0.08"]}, "Bader_charges_and_volumes_in_r²SCAN": "Ni +0.27 e and 9.7 Å³; the perfect host's Hf +2.74 e and 9.8 Å³; the perfect host's O -1.37 e and 11.8 Å³", "elastic_dipole_eV": {"r²SCAN": [11.0, 11.0, 10.7, 2.9, 1.4, -0.7], "HSE06": [10.6, 10.8, 10.3, 2.7, 1.8, -0.8], "PBEsol": [10.8, 10.6, 10.2, 2.9, 1.2, -0.3]}, "relaxation_volume_Å3": {"r²SCAN": 7.8, "HSE06": 7.6, "PBEsol": 7.6}}, "saddle": {"charge": 0, "net_spin_μB": 0, "structure_in_r²SCAN": {"point_group_within_0.1_Å": "1", "in_words": "One Ni lies between the sites, with 2 O at 1.82 to 1.86 Å, 2 Hf at 2.29 to 2.37 Å and 1 Hf at 2.60 Å. The host's other largest moves are O by 0.46 Å, O by 0.34 Å and Hf by 0.33 Å.", "nearest_atoms_Å": ["Ni 0.00 0.00 0.00", "O 0.60 -1.39 1.02", "O -0.56 1.78 0.02", "Hf 1.47 0.53 1.68", "Hf -1.93 0.67 -1.19", "Hf 0.95 -2.17 -1.08"]}, "Bader_charges_and_volumes_in_r²SCAN": "Ni +0.27 e and 10.6 Å³", "elastic_dipole_eV": {"r²SCAN": [20.5, 15.1, 14.3, -1.6, 6.7, -3.0], "HSE06": [21.3, 15.5, 14.9, -1.6, 7.3, -2.7], "PBEsol": [18.2, 12.5, 12.7, -1.3, 6.0, -3.6]}, "relaxation_volume_Å3": {"r²SCAN": 12.0, "HSE06": 12.6, "PBEsol": 10.4}}, "hop": {"largest_moves_between_its_ends": "Ni by (1.8, 0.0, -2.5) Å", "barrier_eV": {"r²SCAN": 0.94, "HSE06": 0.94, "PBEsol": 1.01}, "migration_dipole_eV": {"r²SCAN": [9.5, 4.1, 3.6, -1.6, 6.7, -3.0], "HSE06": [10.7, 4.7, 4.6, -1.6, 7.3, -2.7], "PBEsol": [7.4, 1.8, 2.5, -1.3, 6.0, -3.6]}, "migration_volume_Å3": {"r²SCAN": 4.2, "HSE06": 5.0, "PBEsol": 2.8}, "slopes_of_the_barrier": {"meV_per_%_of_biaxial_strain": {"(0 0 1)": {"r²SCAN": -114, "HSE06": -127, "PBEsol": -76}}, "meV_per_%_of_strain_under_uniaxial_stress": {"[1 0 0]": {"r²SCAN": -77, "HSE06": -86, "PBEsol": -63}}}, "classical_rates_with_an_assumed_prefactor_of_1e13_per_s": {"at_400_°C": {"log10_of_hops_per_s": {"r²SCAN": 5.9, "HSE06": 6.0, "PBEsol": 5.4}, "factor_at_1_GPa_of_pressure": {"r²SCAN": 0.64, "HSE06": 0.59, "PBEsol": 0.74}, "range_of_the_methods_in_decades": 0.6}}}, "agreement_of_the_methods": "Each of the defect's volumes and slopes has 3 methods. Of the 5 that aren't close to zero, they agree on every sign, and their range is a median 27% of the largest size.", "series_in_r²SCAN": {"hydrostatic_pressure": {"volume_change_%": [-1.5, 0.0, 1.5], "pressure_GPa": [3.49, 0.0, -3.19], "lowest_form": {"change_in_formation_energy_meV": [168, 0, -159], "mean_distance_from_Ni_to_its_2_nearest_O_Å": [1.858, 1.864, 1.87]}, "saddle": {"change_in_formation_energy_meV": [245, 0, -255], "mean_distance_from_Ni_to_its_2_nearest_O_Å": [1.858, 1.844, 1.841]}, "barrier_eV": [1.022, 0.945, 0.849]}, "biaxial_strain_on_(0 0 1)": {"strain_%": [-2.0, -1.0, 0.0, 1.0, 2.0], "stress_GPa": [-10.48, -5.03, 0.0, 4.53, 8.4], "volume_change_per_unit_strain": 1.4, "lowest_form": {"change_in_formation_energy_meV": [320, 158, 0, -153, -305], "mean_distance_from_Ni_to_its_2_nearest_O_Å": [1.851, 1.857, 1.864, 1.871, 1.881]}, "saddle": {"change_in_formation_energy_meV": [362, 199, 0, -280, -576], "mean_distance_from_Ni_to_its_2_nearest_O_Å": [1.851, 1.881, 1.844, 1.843, 1.847]}, "barrier_eV": [0.987, 0.986, 0.945, 0.818, 0.674]}, "uniaxial_stress_along_[1 0 0]": {"strain_%": [-1.0, 0.0, 1.0], "stress_GPa": [-3.38, 0.0, 3.15], "volume_change_per_unit_strain": 0.52, "lowest_form": {"change_in_formation_energy_meV": [59, 0, -57], "mean_distance_from_Ni_to_its_2_nearest_O_Å": [1.862, 1.864, 1.867]}, "saddle": {"change_in_formation_energy_meV": [130, 0, -139], "mean_distance_from_Ni_to_its_2_nearest_O_Å": [1.848, 1.844, 1.841]}, "barrier_eV": [1.016, 0.945, 0.863]}}, "run_times": ["r²SCAN relaxation and search for lower states of the perfect supercell, in the DFT code (144 atoms): 171 s on 16 vCPUs (AMD EPYC).", "r²SCAN relaxation and search for lower states, in the DFT code (145 atoms): 670 s on 16 vCPUs (Intel Xeon).", "r²SCAN relaxations and searches for lower states under strain of the perfect supercell, in the DFT code, 3 runs (144 atoms): 252 to 462 s each on 16 vCPUs (AMD EPYC).", "r²SCAN relaxations and searches for lower states under strain, in the DFT code (145 atoms): 2,999 s on 16 vCPUs (AMD EPYC).", "r²SCAN saddle search and search for lower states, in the DFT code (145 atoms): 1,939 s on 16 vCPUs (AMD EPYC 9755).", "r²SCAN saddle searches and searches for lower states under strain, in the DFT code (145 atoms): 4,186 s on 16 vCPUs (AMD EPYC).", "HSE06 relaxation and search for lower states of the perfect supercell, in the DFT code (144 atoms): 43 s on one H200.", "HSE06 relaxation and search for lower states, in the DFT code (145 atoms): 3,009 s on 16 vCPUs (Intel Xeon).", "HSE06 saddle search and search for lower states, in the DFT code (145 atoms): 2,059 s on 16 vCPUs (AMD EPYC).", "PBEsol relaxation and search for lower states of the perfect supercell, in the DFT code (144 atoms): 105 s on 8 vCPUs (AMD EPYC).", "PBEsol relaxation and search for lower states, in the DFT code (145 atoms): 442 s on 8 vCPUs (Intel Xeon).", "PBEsol saddle search and search for lower states, in the DFT code (145 atoms): 460 s on 8 vCPUs (Intel Xeon)."]}